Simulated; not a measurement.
{"title": "C₃H₇* → H* + C₃H₆(g), at the two atoms of one dimer (Ge–C₃H₇ and Ge–H) on otherwise H-covered Ge(001)-2×1", "sort": "β-hydride elimination", "process": "epitaxy on Ge from the vapour, or its doping, pretreatment or contamination", "equation": "C₃H₇* → H* + C₃H₆(g)", "surface": "H-covered Ge(001)-2×1: rows of dimers, eight to a cell. Each dangling bond bears H, except at the reacting site. The site is the two atoms of one dimer (Ge and Ge), of which the first bears C₃H₇ and the second H. In the equation, * marks a group on the surface.", "series": [{"series": "β-hydride elimination, as the reaction changes (crystal: Ge; face: (001)-2×1; cover of the other sites: H; site: the two atoms of one dimer; other atom's group: H)", "what_changes": "the reaction", "here": "C₃H₇* → H* + C₃H₆(g), at the two atoms of one dimer (Ge–C₃H₇ and Ge–H)"}, {"series": "β-hydride elimination, as the crystal changes (reaction: C₃H₇* → H* + C₃H₆(g); face: (001)-2×1; cover of the other sites: H; site: the two atoms of one dimer; other atom's group: H)", "what_changes": "the crystal", "here": "Ge, at the two atoms of one dimer (Ge–C₃H₇ and Ge–H)"}, {"series": "β-hydride elimination, as the cover of the other sites changes (reaction: C₃H₇* → H* + C₃H₆(g); crystal: Ge; face: (001)-2×1; other atom's group: H; at the two atoms of one dimer (Ge–C₃H₇ and Ge–H))", "what_changes": "the cover of the other sites", "here": "H"}], "method": {"slab": "The slab has 7 atomic layers, and was built at the bulk's r²SCAN+rVV10 lattice constants. Its lowest two layers are held, as is the underside's ending of H. The top's reconstruction and cover were chosen, and weren't tested against others. For this record DFT relaxed all but the 64 held atoms of the slab's 169 (Ge₁₁₂C₃H₅₄), in a periodic cell of 16.00 by 16.00 Å at 90° (2.56 nm²) that is 27.5 Å high.", "dft": "Plane-wave PAW DFT in our DFT code, with a cutoff of 510 eV (around which the plane waves fade out), the single k-point (0.25, 0.25), Gaussian smearing of 0.02 eV and a dipole correction. Each gas is one molecule in a box, at the same cutoff. Structures were converged on r²SCAN+rVV10's own forces, to 0.03 eV/Å unless a doubt says otherwise, by our optimiser, in which a learned potential only chooses the next point. Each energy is then a single point with a search for lower electronic states, magnetic ones included. The values in HSE06-D3(BJ), rev-vdW-DF2 and RPBE are such single points on r²SCAN+rVV10's structures, and not those methods' own minima or saddles. RPBE has no dispersion term, so can put a state that dispersion binds, as it does a large adsorbed molecule, far too high.", "search": "Paths were searched with the potential PET-MAD (PET-MAD-S 1.6, learned from r²SCAN without spin), with D3(BJ) added. From 1 choice of reacting atoms it relaxed 108 poses with the bonds half made, tried to climb from 18 of them to saddles, and drove the bonds from 10 other starts, and found 9 paths, repeats included. 2 of the lowest paths were then tried in DFT. The record gives one that runs downhill from the gas if there is one, and otherwise the lowest, preferring those without side reactions. Each saddle has a negative curvature in DFT, and was followed down on both sides. A lower path, or another reaction altogether, may exist.", "clusters": "A value “on a cluster” is the slab's in HSE06-D3(BJ), plus the named method's less HSE06-D3(BJ)'s on C3H16Ge4, which is cut from each structure around the reacting atoms, with H on its 8 cut bonds. A gas is its own cluster. Those runs are our DFT code's, all-electron and scalar-relativistic, with the functionals in x2c-TZVPPall with added diffuse functions, and with no counterpoise correction. CCSD(T) is on restricted Hartree–Fock orbitals, with a frozen core and frozen natural orbitals, in x2c-TZVPPall, and MP2 adds the step to x2c-QZVPPall with diffuse functions, without extrapolating. Whatever the cluster leaves out, such as most of a molecule's binding by dispersion, stays the hybrid's. As a test of the cut, the change from r²SCAN+rVV10 to HSE06-D3(BJ) in the barrier differs by 0.04 eV between cluster and slab, or 1% of that value.", "zero_point_terms": "They are harmonic, from the vibrations of 15 atoms at and around the reacting bonds, with all the others held. Each is for r²SCAN+rVV10's own states, and needn't suit a method whose value is between others.", "warnings": "The optimiser's points go through the program's interface for dynamics, which can warn of a trajectory's energy whenever the search jumps to an unrelated structure. A real change of electronic state at a given structure shows against its single point, and is then listed as a doubt."}, "known_errors": ["Too few measurements were found to check this sort of step. Against 2 barriers to ethylene's leaving from ethyl groups on Si(001), with and without Ge, with zero-point terms added and the lowest of our mechanisms for each, r²SCAN+rVV10 was off by 0.06 eV on average (3% of their mean size), and too high in 1. On the same structures the error was 0.17 eV (9%) in HSE06-D3(BJ), 0.16 eV (8%) in rev-vdW-DF2, 0.59 eV (31%) in RPBE. Both references rest on desorption peaks with an assumed prefactor, and are uncertain by about 15%.", "In 94 random steps of this kind, a second search with two to four times the tries found a path more than 0.1 eV lower, or one with no barrier, in 6, where barriers averaged 1.0 eV. Six slower ones hadn't ended, and neither search can find a mechanism that wasn't among its routes.", "On our structures, mostly of non-metals, VASP's single points repeated 133 of r²SCAN+rVV10's barriers to 0.008 eV on average (1% of their mean size), and 159 reaction energies to 0.012 eV (1%). A finer k-mesh moved such values by under 0.01 eV on average (under 1%), and by 0.17 eV at most.", "Energies are electronic ones, extrapolated to no smearing, with no zero-point, thermal or entropy terms and no spin–orbit coupling. They hold for this slab and coverage, and the slab's size wasn't varied for this case."], "reacting_bonds": {"site_and_mechanism": "the group's β H atom goes to the Ge atom that bore the alkyl", "bonds_to_form": ["H166–Ge11"], "bonds_to_break": ["C161–H166", "Ge11–C160"], "bonds_free_to_break_or_stay": ["Ge11–C161"]}, "outcome": "One saddle was found on the path.", "values": [{"quantity": "barrier", "definition": "The energy of the saddle less that of the surface before the step. The path itself starts 0.06 eV above the latter, and no barrier between those two was calculated.", "eV": {"r²SCAN+rVV10": 3.19, "CCSD(T) on a cluster": 3.62, "HSE06-D3(BJ)": 3.36, "rev-vdW-DF2": 2.9, "RPBE": 3.02, "ωB97M-V on a cluster": 3.54}, "agreement": "The slab's 3 methods with dispersion span 0.46 eV, or 14% of r²SCAN+rVV10's value.", "zero_point_term_to_add_eV": {"r²SCAN+rVV10": -0.19}}, {"quantity": "reverse barrier", "definition": "The energy of the saddle less that of the path's end.", "eV": {"r²SCAN+rVV10": 1.95, "CCSD(T) on a cluster": 2.44, "HSE06-D3(BJ)": 2.08, "rev-vdW-DF2": 1.75, "RPBE": 1.91, "ωB97M-V on a cluster": 2.36}, "agreement": "The slab's 3 methods with dispersion span 0.33 eV, or 17% of r²SCAN+rVV10's value.", "zero_point_term_to_add_eV": {"r²SCAN+rVV10": -0.04}}, {"quantity": "reaction energy", "definition": "The energy of the products apart less that of the surface before the step. It's negative where the step releases energy. The surface after was relaxed from this path's end, and may not be in its lowest form.", "eV": {"r²SCAN+rVV10": 1.48, "CCSD(T) on a cluster": 1.49, "HSE06-D3(BJ)": 1.6, "rev-vdW-DF2": 1.35, "RPBE": 0.83, "ωB97M-V on a cluster": 1.48}, "agreement": "The slab's 3 methods with dispersion agree on the sign, and span 0.25 eV, or 17% of r²SCAN+rVV10's value. RPBE, without dispersion, has the same sign as r²SCAN+rVV10.", "zero_point_term_to_add_eV": {"r²SCAN+rVV10": -0.19}}, {"quantity": "reaction energy before anything leaves", "definition": "The energy of the path's end less that of the surface before the step.", "eV": {"r²SCAN+rVV10": 1.24, "CCSD(T) on a cluster": 1.18, "HSE06-D3(BJ)": 1.29, "rev-vdW-DF2": 1.15, "RPBE": 1.11, "ωB97M-V on a cluster": 1.18}, "agreement": "The slab's 3 methods with dispersion agree on the sign, and span 0.14 eV, or 11% of r²SCAN+rVV10's value. RPBE, without dispersion, has the same sign as r²SCAN+rVV10.", "zero_point_term_to_add_eV": {"r²SCAN+rVV10": -0.15}}, {"quantity": "desorption energy of what leaves", "definition": "The energy of the products apart less that of the path's end. It includes the surface's relaxation afterwards, and no barrier to it was searched for.", "eV": {"r²SCAN+rVV10": 0.24, "CCSD(T) on a cluster": 0.3, "HSE06-D3(BJ)": 0.31, "rev-vdW-DF2": 0.21, "RPBE": -0.28, "ωB97M-V on a cluster": 0.3}, "agreement": "The slab's 3 methods with dispersion agree on the sign, and span 0.10 eV, or 42% of r²SCAN+rVV10's value. RPBE, without dispersion, has the opposite sign to r²SCAN+rVV10.", "zero_point_term_to_add_eV": {"r²SCAN+rVV10": -0.04}}], "rate_constants": {"about": "log₁₀ of rates in s⁻¹ over one saddle at one site, by harmonic transition-state theory. Each takes its method's energies, and r²SCAN+rVV10's quantum vibrations of the atoms that the zero-point terms cover, with those under 50 cm⁻¹ raised to that. The spread is that of the methods with dispersion. It isn't the whole error, since tunnelling, other paths, anharmonic motion and the other atoms' entropy are left out. None is given where a barrier is too low for the theory, or from a molecule that the method binds by under 3kT. They haven't been checked against measurements, and aren't rates of growth or etching.", "tables": [{"of": "From the surface before the step over the saddle.", "rates": [{"celsius": 300, "log10_per_second": {"r²SCAN+rVV10": -13.2, "CCSD(T) on a cluster": -17.0, "HSE06-D3(BJ)": -14.7, "rev-vdW-DF2": -10.6, "RPBE": -11.7, "ωB97M-V on a cluster": -16.3}, "spread_in_decades": 6.4}, {"celsius": 400, "log10_per_second": {"r²SCAN+rVV10": -9.2, "CCSD(T) on a cluster": -12.4, "HSE06-D3(BJ)": -10.5, "rev-vdW-DF2": -7.0, "RPBE": -7.9, "ωB97M-V on a cluster": -11.8}, "spread_in_decades": 5.4}, {"celsius": 500, "log10_per_second": {"r²SCAN+rVV10": -6.2, "CCSD(T) on a cluster": -9.0, "HSE06-D3(BJ)": -7.3, "rev-vdW-DF2": -4.3, "RPBE": -5.1, "ωB97M-V on a cluster": -8.5}, "spread_in_decades": 4.7}]}, {"of": "Backwards from the path's end over the saddle. The molecule can desorb instead, so this doesn't rank gases by how readily they react.", "rates": [{"celsius": 300, "log10_per_second": {"r²SCAN+rVV10": -4.5, "CCSD(T) on a cluster": -8.8, "HSE06-D3(BJ)": -5.6, "rev-vdW-DF2": -2.7, "RPBE": null, "ωB97M-V on a cluster": -8.1}, "spread_in_decades": 6.1}, {"celsius": 400, "log10_per_second": {"r²SCAN+rVV10": -2.0, "CCSD(T) on a cluster": -5.6, "HSE06-D3(BJ)": -3.0, "rev-vdW-DF2": null, "RPBE": null, "ωB97M-V on a cluster": -5.1}}, {"celsius": 500, "log10_per_second": {"r²SCAN+rVV10": -0.1, "CCSD(T) on a cluster": -3.3, "HSE06-D3(BJ)": -1.0, "rev-vdW-DF2": null, "RPBE": null, "ωB97M-V on a cluster": -2.8}}]}]}, "states": {"about": "All of these are r²SCAN+rVV10's, unless a key names another method. An atom's number is its place in the cell, and a bonded neighbour is any atom within about 1.3 times the sum of the covalent radii, which at a saddle can be a mere contact. Energies count from the surface before the step, with any arriving gas far away. An imaginary wavenumber is from DFT's curvature along a direction that the optimiser's model gave, so its size is a lower limit. Stiff vibrations are the harmonic ones above 1300 cm⁻¹, of the atoms around the reacting bonds alone. Bader's charges are left out where their basins were doubtful, and on a slab with covalent bonds between like atoms, where their signs can mislead. Löwdin's are on another scale, and are too positive by the electrons that their orbitals miss, as their mean shows. A slab's gap and edges are those of the whole thin slab at its k-points, surface states and underside included, so they aren't the material's own. Those points omit Γ, so they can overstate even the slab's gap, and serve only to compare states. Where a molecule has no bound empty level, its LUMO is a state of its box. The dipole is the whole cell's, and is positive where its positive end is on top.", "in_order": [{"state": "the surface before the step", "is": "a minimum", "energy_eV": 0.0, "lengths_Å": {"H166–Ge11": 3.07, "C161–H166": 1.1, "Ge11–C160": 1.97, "Ge11–C161": 2.92}, "bonded_neighbours_Å": {"Ge11": "C160 1.97, Ge23 2.45, Ge27 2.45, Ge12 2.49", "C160": "H168 1.09, H169 1.09, C161 1.52, Ge11 1.97", "C161": "H167 1.10, H166 1.10, C160 1.52, C162 1.52", "H166": "C161 1.10"}, "loewdin_charges_e": {"Ge11": 0.28, "C160": -0.47, "C161": -0.23, "H166": 0.17, "mean of all atoms": 0.03}, "gap_eV": {"r²SCAN+rVV10": 1.78, "HSE06-D3(BJ)": 2.17}, "band_edges_from_the_vacuum_eV": {"r²SCAN+rVV10": {"highest_filled": -5.01, "lowest_empty": -3.23}, "HSE06-D3(BJ)": {"highest_filled": -5.19, "lowest_empty": -3.02}}, "dipole_e_Å": 0.34}, {"state": "the path's start", "is": "a minimum", "energy_eV": 0.06, "lengths_Å": {"H166–Ge11": 3.05, "C161–H166": 1.1, "Ge11–C160": 1.99, "Ge11–C161": 2.98}}, {"state": "the saddle", "is": "a saddle", "energy_eV": 3.19, "lengths_Å": {"H166–Ge11": 1.68, "C161–H166": 1.96, "Ge11–C160": 2.18, "Ge11–C161": 2.49}, "angles_deg": {"C161–H166–Ge11": 86, "C160–Ge11–H166": 86, "C161–Ge11–H166": 52}, "imaginary_wavenumber_per_cm": 486, "bonded_neighbours_Å": {"Ge11": "H166 1.68, C160 2.18, C161 2.49, Ge23 2.49, Ge12 2.50, Ge27 2.76", "C160": "H168 1.08, H169 1.08, C161 1.39, Ge11 2.18", "C161": "H167 1.08, C160 1.39, C162 1.48, Ge11 2.49", "H166": "Ge11 1.68"}, "loewdin_charges_e": {"Ge11": 0.33, "C160": -0.41, "C161": 0.04, "H166": -0.13, "mean of all atoms": 0.03}, "gap_eV": {"r²SCAN+rVV10": 0.96, "HSE06-D3(BJ)": 1.32}, "dipole_e_Å": 0.78}, {"state": "the path's end", "is": "a minimum", "energy_eV": 1.24, "lengths_Å": {"H166–Ge11": 1.53, "C161–H166": 2.88, "Ge11–C160": 4.01, "Ge11–C161": 4.23}, "bonded_neighbours_Å": {"Ge11": "H166 1.53, Ge27 2.45, Ge23 2.45, Ge12 2.49", "C160": "H168 1.08, H169 1.09, C161 1.33", "C161": "H167 1.09, C160 1.33, C162 1.49", "H166": "Ge11 1.53"}, "loewdin_charges_e": {"Ge11": 0.09, "C160": -0.32, "C161": -0.09, "H166": -0.02, "mean of all atoms": 0.03}, "gap_eV": {"r²SCAN+rVV10": 1.78, "HSE06-D3(BJ)": 2.17}, "dipole_e_Å": 0.29}, {"state": "the surface after the step", "is": "a minimum", "lengths_Å": {"H166–Ge11": 1.54}, "stiff_vibrations_per_cm": [2048, 2054], "bonded_neighbours_Å": {"Ge11": "H166 1.54, Ge23 2.45, Ge27 2.45, Ge12 2.50", "H166": "Ge11 1.54"}, "loewdin_charges_e": {"Ge11": 0.1, "H166": -0.02, "mean of all atoms": 0.03}, "gap_eV": {"r²SCAN+rVV10": 1.78, "HSE06-D3(BJ)": 2.17}, "band_edges_from_the_vacuum_eV": {"r²SCAN+rVV10": {"highest_filled": -5.12, "lowest_empty": -3.34}, "HSE06-D3(BJ)": {"highest_filled": -5.29, "lowest_empty": -3.12}}, "dipole_e_Å": 0.2}, {"state": "the leaving gas", "is": "a molecule of C₃H₆", "bonded_neighbours_Å": {"C160": "H168 1.08, H169 1.08, C161 1.33", "C161": "H167 1.09, C160 1.33, C162 1.49"}, "loewdin_charges_e": {"C160": -0.33, "C161": -0.09, "mean of all atoms": 0.04}, "homo_lumo_gap_eV": {"r²SCAN+rVV10": 6.02, "HSE06-D3(BJ)": 6.58}}]}, "structures": {"about": "Positions in Å of the reacting groups and the atoms that hold them, with the vacuum along +z. The slab is periodic in its plane, so two bonded atoms may be printed a cell apart. The minima and saddles are r²SCAN+rVV10's.", "the path's start": "Ge11 8.71 8.02 15.37; Ge12 11.22 8.00 15.34; Ge23 8.12 6.01 14.09; Ge27 8.12 9.99 14.05; C160 8.03 8.20 17.23; C161 7.79 6.89 17.98; C162 6.49 6.21 17.58; H163 6.35 5.26 18.09; H164 5.63 6.85 17.81; H165 6.45 6.01 16.50; H166 8.63 6.20 17.83; H167 7.76 7.09 19.05; H168 8.78 8.81 17.74; H169 7.11 8.78 17.18", "the saddle": "Ge11 9.00 7.68 15.63; Ge12 11.47 8.03 15.37; Ge23 8.06 5.93 14.13; Ge27 8.10 9.85 14.18; C160 8.07 8.63 17.36; C161 8.36 7.43 18.02; C162 7.33 6.39 18.24; H163 7.77 5.40 18.38; H164 6.79 6.65 19.15; H165 6.60 6.36 17.43; H166 9.38 6.43 16.67; H167 9.28 7.36 18.58; H168 8.69 9.50 17.52; H169 7.05 8.81 17.03", "the path's end": "Ge11 8.80 8.00 15.33; Ge12 11.28 8.00 15.31; Ge23 8.12 6.01 14.08; Ge27 8.13 10.00 14.08; C160 6.01 9.38 17.86; C161 6.04 8.24 18.53; C162 6.03 6.88 17.92; H163 6.92 6.31 18.21; H164 5.17 6.29 18.27; H165 5.99 6.92 16.83; H166 8.32 8.02 16.79; H167 6.07 8.27 19.62; H168 6.02 10.34 18.37; H169 5.98 9.40 16.78"}, "run_times": ["relaxations with the learned potential PET-MAD and D3(BJ) (169 atoms): 75 s on 8 vCPUs (AMD EPYC).", "search for the step's paths with the learned potential PET-MAD and D3(BJ) (169 atoms): 2,433 s on 16 vCPUs (AMD EPYC).", "r²SCAN+rVV10 relaxation in our DFT code, with the learned potential PET-MAD choosing the steps, 2 runs (160 to 169 atoms): 106 to 372 s each on 16 vCPUs (AMD EPYC, Intel Xeon).", "r²SCAN+rVV10 single point in our DFT code, with a search for lower electronic states, 5 runs (160 to 169 atoms): 401 to 943 s each on 16 vCPUs (AMD EPYC, Intel Xeon, Intel Xeon 6975P-C).", "r²SCAN+rVV10 search for saddles and their ends in our DFT code, with the learned potential PET-MAD choosing the steps (169 atoms): 50,573 s on 16 vCPUs (Intel Xeon).", "r²SCAN+rVV10 relaxation of a molecule in our DFT code, with the learned potential PET-MAD choosing the steps (9 atoms): 34 s on 8 vCPUs (Intel Xeon).", "r²SCAN+rVV10 single point of a molecule in our DFT code, with a search for lower electronic states (9 atoms): 46 s on 8 vCPUs (AMD EPYC 9755).", "rev-vdW-DF2 single point of a molecule in our DFT code, with a search for lower electronic states (9 atoms): 26 s on 8 vCPUs (Intel Xeon).", "RPBE single point of a molecule in our DFT code, with a search for lower electronic states (9 atoms): 14 s on 8 vCPUs (Intel Xeon).", "HSE06-D3(BJ) single point of a molecule in our DFT code, with a search for lower electronic states (9 atoms): 24 s on 8 vCPUs (AMD EPYC 9755).", "rev-vdW-DF2 single point in our DFT code, with a search for lower electronic states (169 atoms): 243 s on 16 vCPUs (AMD EPYC).", "RPBE single point in our DFT code, with a search for lower electronic states (169 atoms): 235 s on 16 vCPUs (AMD EPYC).", "HSE06-D3(BJ) single point in our DFT code, with a search for lower electronic states (169 atoms): 48 s on one H100.", "rev-vdW-DF2 single points on 3 structures in our DFT code, with a search for lower electronic states (169 atoms): 1,176 s on 16 vCPUs (AMD EPYC 9755).", "RPBE single points on 3 structures in our DFT code, with a search for lower electronic states (169 atoms): 959 s on 16 vCPUs (AMD EPYC 9755).", "HSE06-D3(BJ) single points on 3 structures in our DFT code, with a search for lower electronic states (169 atoms): 136 s on one H100.", "r²SCAN+rVV10 force constants by finite differences in our DFT code, 4 runs (160 to 169 atoms): 1,094 to 4,512 s each on 16 vCPUs (AMD EPYC, Intel Xeon).", "r²SCAN+rVV10 force constants by finite differences in our DFT code (9 atoms): 270 s on 8 vCPUs (Intel Xeon).", "single points of a molecule or a capped cluster in HSE06-D3(BJ), ωB97M-V, r²SCAN+rVV10, in a triple-zeta basis, in our DFT code, 5 runs (9 to 23 atoms): 6 to 40 s each on 8 vCPUs (AMD EPYC 9755, Intel Xeon 6975P-C).", "CCSD(T) of a molecule or a capped cluster in a triple-zeta basis, with MP2 in a quadruple-zeta one, in our DFT code, 3 runs (23 atoms): 58 to 217 s each on 32 vCPUs (AMD EPYC, Intel Xeon).", "CCSD(T) of a molecule or a capped cluster in a triple-zeta basis, with MP2 in a quadruple-zeta one, in our DFT code (14 atoms): 46 s on 16 vCPUs (AMD EPYC 9755).", "CCSD(T) of a molecule or a capped cluster in a triple-zeta basis, with MP2 in a quadruple-zeta one, in our DFT code (9 atoms): 11 s on 8 vCPUs (AMD EPYC 9755)."]}